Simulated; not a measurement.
{"formula": "NiS6F2", "space_group": "C2/m", "property": "relaxed structure and formation energy", "method": {"name": "r²SCAN+rVV10", "program": "dft", "known_error": "On layered crystals in our tests, it missed measured formation enthalpies by 0.08 eV per atom and volumes by 1.9% on average. Its competing phases and elements may have used any of our builds. Put on one zero, their energies agreed within 0.13 meV per atom in nine of ten, but about one magnetic run in fifty ended in another state."}, "notes": ["A learned potential took the relaxation's first steps, and DFT finished it. No distortion of lower symmetry was looked for, except any that an order of spins or orbitals brings, so the crystal may be unstable against one.", "The hull is built from a list of measured and predicted phases of these elements, in the same method. Most of those were relaxed by a learned potential and then loosely by DFT, which in a few left the potential's cell as it was.", "In our tests the cohesive energies of 22 transition metals missed by 0.4 eV per atom on average, and a compound carries its elements' errors in proportion.", "A label such as S1 counts that element's sites, in the structure's order.", "Our list of phases has no other structure of this formula, so none was compared.", "Its gap is called direct or indirect in the zone of the magnetic cell, which is twice as large as the crystal's primitive cell and folds its bands.", "Without a U, the gap in r²SCAN+rVV10 of a compound with moments on an open d shell can be several times too narrow.", "r²SCAN+rVV10 can choose the wrong magnetic order, or give one to a crystal that really has none."], "structure": {"cell": {"a": 8.356, "b": 10.704, "c": 3.475, "beta": 92.2}, "sites": [["Ni", "2a", 0, 0, 0], ["S", "4i", 0.2809, 0, 0.1286], ["S", "8j", 0.1111, 0.3466, 0.1308], ["F", "4h", 0, 0.1131, 0.5]], "relaxed_in": "r²SCAN+rVV10", "before_relaxation": {"source": "a calculated one from the Alexandria database", "space_group": "C2/m", "cell": {"a": 8.5, "b": 11.568, "c": 3.514, "beta": 90.5}, "sites": [["Ni", "2a", 0, 0, 0], ["S", "4i", 0.2862, 0, 0.1435], ["S", "8j", 0.1109, 0.3565, 0.1183], ["F", "4h", 0, 0.1067, 0.5]]}}, "values": {"formation_energy_eV_per_atom": -0.546, "energy_above_hull_meV_per_atom": 212, "cohesive_energy_eV_per_atom": 3.34, "band_gap_eV": 1.34, "gap_is_direct": false, "least_direct_gap_eV": 1.39, "density_g_per_cm3": 3.09, "volume_Å3_per_atom": 17.25, "magnetic_order": "antiferromagnetic", "kind_of_order_is_decided_in_this_method": true, "net_moment_μB_per_formula_unit": 0.0, "dimensions_of_bonding": 2, "is_polar": false, "nearest_neighbours_Å": {"S–S": 2.04, "Ni–F": 2.12}, "neighbours": {"Ni": "4 F at 2.12 Å and 2 S at 2.37 Å [NiF₄S₂ octahedron, angles 70 to 110°]", "S1": "2 S at 2.09 Å (103° apart) and 1 Ni at 2.37 Å", "S2": "2 S at 2.04 and 2.09 Å (102° apart)", "F": "2 Ni at 2.12 Å (110° apart)"}, "shortest_distances_of_other_pairs_Å": {"Ni–Ni": 3.47}, "lowest_mixture_of_other_formulas": [{"formula": "S", "share_of_atoms": 0.667}, {"formula": "NiF2", "space_group": "P4_2/mnm", "share_of_atoms": 0.333, "formation_energy_eV_per_atom": -2.276, "structure_is_from": "the Materials Project"}], "energy_above_that_mixture_meV_per_atom": 212}, "notes_on_the_results": {"notes": ["Through its 2 S and 4 F, Ni shares edges with 2 Ni.", "The strongest bonds, judged by their lengths, form layers, and the shortest contact between those is S–F at 2.97 Å.", "The formation energy is relative to ferromagnetic fcc Ni, orthorhombic S₈ and F₂ molecules."]}, "run_times": {"relaxation_and_ground_state": ["The learned potential PET-OMat, first guess at the structure, which DFT may not use (9 atoms): 14 s on 4 vCPUs (AMD EPYC).", "r²SCAN+rVV10 single point, 11 runs: from 7 s (9 atoms, 40 k-points, light settings) to 11 s (18 atoms, 20 k-points, spin-polarised, light settings) on 4 vCPUs (AMD EPYC), summing to 1.7 min.", "r²SCAN+rVV10 single point, 8 runs (spin-polarised, light settings): from 6 s (18 atoms, 24 k-points) to 12 s (18 atoms, 96 k-points) on 16 vCPUs (AMD EPYC), summing to 74 s.", "r²SCAN+rVV10 relaxation, 5 runs (spin-polarised): from 8 s (9 atoms, 72 k-points, 2 steps) to 29 s (18 atoms, 162 k-points, 5 steps) on 16 vCPUs (AMD EPYC), summing to 85 s.", "r²SCAN+rVV10 single point with band energies, 3 runs (18 atoms, 162 k-points, spin-polarised): from 16 s (bands at 30 k-points) to 29 s (bands at 126 k-points) on 16 vCPUs (AMD EPYC), summing to 71 s.", "Together these used 69 vCPU-minutes."]}}